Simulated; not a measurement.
{"title": "The residual resistivity of Al3Sc (L12) with C between the sites, 5.8 for each 100 of all its sites", "composition, at.%": {"Sc": 23.6, "Al": 70.9, "C": 5.5}, "the perfect crystal": "Al3Sc (L12), Pm-3m (221)", "series": ["The residual resistivity of Al3Sc (L12) with C between the sites", "The residual resistivity of Al3Sc (L12) with defects, about 6 for each 100 of all the crystal's sites", "The residual resistivity of conductors with C between the sites, about 6 for each 100 of all the crystal's sites"], "method": "The Kubo–Greenwood formula, summed by our own script on the levels and velocities of plane-wave PAW DFT in VASP 6.6.1, in r²SCAN, PBEsol and LDA, all on structures that PBEsol relaxed at 520 eV on 2×2×2 k-points. Each method has one self-consistent run on each cell, on 8 other inequivalent k-points, at 400 eV, with a Gaussian smearing of 0.1 eV and the PBE PAW datasets C, Al and Sc_sv. The runs have no spin, and no moments were tried. A periodic cell conducts perfectly by itself, so each one's conductivity, as a mean over directions, was summed with an added scattering rate η of 0.1 to 0.5 eV (a Lorentzian's half width), and fitted to 1/(ρ + aη) + cη. The result is the cells' mean ρ, and the extrapolation is our own. The atoms are at rest, so it leaves out phonons, as well as grain boundaries, surfaces, spin–orbit coupling and localisation beyond the cell.", "structures found by": "Three supercells of different shapes each had 52 Sc and 156 Al sites. In each, 12 C atoms were put at random, but at least 2.45 Å apart, on images of one place. That place is the lowest that the learned potential PET-MAD found for a lone one, by relaxing it from 5 holes and points between neighbours. Each cell was shaken and relaxed on PET-MAD, and PBEsol then relaxed its atoms and its cell. The disorder is frozen in, and wasn't annealed. We didn't calculate whether the crystal would hold so much, or would hold it in this form, so a real film may instead have other defects, clusters or a second phase.", "our tests": "We compared about 680 of our results with about 3 defects for each 100 sites, in PBEsol, with the dilute limit by another method and program, which they needn't match exactly. In hosts with ample carriers, about 530 defects with no spin gave a median of 0.99 times that limit, with four fifths between 0.78 and 1.22 times, and all between 0.3 and 2.5. Another 70 weak scatterers, whose limit is under 5 µΩ·cm, gave 0.8 to 2.3 times, and 34 that were run with spin 0.2 to 1.9. In semimetals and other hosts with few carriers, 46 gave 0.1 to 3.3 times. That leaves out the cases that we call unresolved and ten whose guests lay in another place, and no larger amount was compared. The functionals share these errors, so their spread is no bound on them.", "lab check": "This method narrowly passed its lab check on crystals. r²SCAN (or PBEsol, for three with moments) was off by a factor of 1.32 on average, where our limit for passing is 1.35, against the measured residual resistivities of 21 crystals with 2 to 26% of vacancies or solutes. It gave 0.6 to 1.3 times the measured value, but 3.5 times for one nitride whose perfect crystal is unstable. It put in the right order all ten pairs that differ only in amount, and whose measured values differ by over 20%. None had interstitials or exchanged atoms, and none was of NiAl, TiN, Ru, Mo, Rh or Ir.", "results": {"r²SCAN": {"the residual resistivity, in µΩ·cm": 74.2, "the same from each cell alone, µΩ·cm": [90.9, 65.9, 65.9], "the same from η of 0.2 to 0.6 eV, µΩ·cm": 76.9, "the same for the perfect crystal, which should give zero, µΩ·cm": 0.2, "states at the Fermi level, per eV and atom": 0.32, "the perfect crystal's states there": 0.29}, "PBEsol": {"the residual resistivity, in µΩ·cm": 70.9, "the same from each cell alone, µΩ·cm": [85.9, 63.6, 63.1], "the same from η of 0.2 to 0.6 eV, µΩ·cm": 73.6, "the same for the perfect crystal, which should give zero, µΩ·cm": 0.3, "states at the Fermi level, per eV and atom": 0.35, "the perfect crystal's states there": 0.31}, "LDA": {"the residual resistivity, in µΩ·cm": 70.6, "the same from each cell alone, µΩ·cm": [86.0, 63.5, 62.3], "the same from η of 0.2 to 0.6 eV, µΩ·cm": 73.3, "the same for the perfect crystal, which should give zero, µΩ·cm": 0.3, "states at the Fermi level, per eV and atom": 0.35, "the perfect crystal's states there": 0.31}}, "the methods' range, as % of their mean": 5, "the resistivity over the number of defects for each 100 of all the sites, µΩ·cm": {"r²SCAN": 13, "PBEsol": 12, "LDA": 12}, "each element's rough share of the states at the Fermi level within the atoms' spheres, in r²SCAN, %": {"Sc": 63, "Al": 33, "C": 5}, "the relaxed cells, in PBEsol": {"density, g/cm³": 3.08, "the perfect crystal's density, g/cm³": 3.08, "swelling over the perfect crystal with as many sites, % by volume (unsure by 0.5 points or more)": 2.4, "a guest's mean number of host atoms within 1.25 times its distance from the second nearest": {"Al": 4.0, "Sc": 2.0}, "the largest principal strain of any cell against the perfect crystal, at equal volumes, % (unsure by up to 2 points)": 0.4, "rms move of the atoms from their sites, Å": 0.07, "shortest and typical distance from an atom of the first element to the nearest of the second, Å": {"C–C": [2.96, 3.38], "C–Sc": [2.15, 2.17], "C–Al": [2.0, 2.02], "Sc–Sc": [3.8, 4.01], "Sc–Al": [2.79, 2.85], "Al–Al": [2.8, 2.86]}}, "the first cell": {"vectors, Å": [[-0.001, 8.223, -12.332], [0.0, 12.31, 8.205], [16.449, 0.0, 0.001]], "atoms, Å": [["C", 10.3, 20.49, -4.14], ["C", 12.29, 8.25, -2.06], ["C", 10.28, 12.37, 4.1], ["C", 10.28, 4.13, -0.02], ["C", 12.42, 2.07, 0.01], ["C", 2.03, 20.52, -4.12], ["C", 8.19, 8.17, -6.19], ["C", 0.04, 4.09, 2.07], ["C", 14.4, 8.23, -4.21], ["C", 8.23, 14.35, -4.1], ["C", 8.22, 6.16, 4.09], ["C", 0.03, 8.24, 2.04], ["Al", 16.42, 10.3, -10.23], ["Al", 2.06, 8.25, -10.29], ["Al", 2.04, 2.02, -0.02], ["Al", 0.05, 6.16, -2.13], ["Al", 2.07, 4.1, -2.12], ["Al", 2.11, 6.15, -4.15], ["Al", 0.04, 6.16, 2.05], ["Al", 2.06, 4.14, 2.08], ["Al", 2.07, 6.15, -0.05], ["Al", 0.06, 10.29, -6.17], ["Al", 2.13, 8.22, -6.21], ["Al", 2.1, 10.28, -8.21], ["Al", 0.02, 10.31, -2.09], ["Al", 2.11, 8.22, -2.09], ["Al", 2.12, 10.3, -4.12], ["Al", 0.02, 10.26, 2.04], ["Al", 2.05, 8.17, 2.05], ["Al", 2.07, 10.28, -0.04], ["Al", 16.44, 10.23, 6.18], ["Al", 2.09, 16.45, -6.14], ["Al", 2.07, 10.26, 4.16], ["Al", 16.45, 14.38, -6.08], ["Al", 2.1, 12.34, -6.12], ["Al", 2.1, 14.39, -8.18], ["Al", 0.01, 14.36, -2.05], ["Al", 2.07, 12.33, -2.06], ["Al", 2.09, 14.39, -4.09], ["Al", 0.01, 14.35, 2.03], ["Al", 2.07, 12.29, 2.06], ["Al", 2.06, 14.36, -0.01], ["Al", 16.44, 2.07, -2.12], ["Al", 2.04, 12.31, 6.17], ["Al", 2.06, 14.38, 4.08], ["Al", 16.43, 18.46, -2.03], ["Al", 2.07, 16.43, -2.04], ["Al", 2.06, 18.49, -4.1], ["Al", 0.05, 6.14, -6.21], ["Al", 2.07, 16.41, 2.02], ["Al", 2.07, 6.15, -8.25], ["Al", 4.09, 10.28, -10.25], ["Al", 6.13, 8.22, -10.28], ["Al", 6.11, 2.08, -0.02], ["Al", 4.11, 6.15, -2.07], ["Al", 6.11, 4.11, -2.07], ["Al", 6.14, 6.14, -4.09], ["Al", 4.06, 6.15, 2.04], ["Al", 6.09, 4.09, 2.05], ["Al", 6.09, 6.17, 0.03], ["Al", 4.14, 10.28, -6.16], ["Al", 6.16, 8.19, -6.18], ["Al", 6.12, 10.25, -8.25], ["Al", 4.12, 10.27, -2.06], ["Al", 6.15, 8.21, -2.01], ["Al", 6.13, 10.24, -4.09], ["Al", 4.07, 10.28, 2.04], ["Al", 6.12, 8.24, 2.04], ["Al", 6.15, 10.27, 0.0], ["Al", 4.12, 10.24, 6.14], ["Al", 6.14, 16.46, -6.18], ["Al", 6.1, 10.28, 4.09], ["Al", 4.17, 14.39, -6.16], ["Al", 6.13, 12.27, -6.17], ["Al", 6.17, 14.38, -8.19], ["Al", 4.13, 14.38, -2.05], ["Al", 6.15, 12.3, -2.03], ["Al", 6.19, 14.37, -4.16], ["Al", 4.1, 14.37, 2.03], ["Al", 6.12, 12.33, 2.01], ["Al", 6.15, 14.38, -0.03], ["Al", 4.1, 2.08, -2.09], ["Al", 6.12, 12.33, 6.12], ["Al", 6.12, 14.4, 4.07], ["Al", 4.12, 18.45, -2.06], ["Al", 6.15, 16.43, -2.06], ["Al", 6.14, 18.47, -4.13], ["Al", 4.14, 6.15, -6.18], ["Al", 6.15, 4.13, -6.18], ["Al", 6.14, 6.14, -8.25], ["Al", 8.17, 10.27, -10.32], ["Al", 10.29, 8.21, -10.33], ["Al", 10.37, 2.03, -0.04], ["Al", 8.16, 6.14, -2.02], ["Al", 10.24, 4.12, -2.04], ["Al", 10.24, 6.1, -4.1], ["Al", 8.18, 6.18, 2.07], ["Al", 10.28, 4.08, 2.01], ["Al", 10.25, 6.16, 0.07], ["Al", 8.2, 10.19, -6.18], ["Al", 10.22, 8.18, -6.25], ["Al", 10.3, 10.26, -8.37], ["Al", 8.24, 10.27, -1.99], ["Al", 10.27, 8.17, -2.01], ["Al", 10.26, 10.28, -4.13], ["Al", 8.18, 10.29, 2.02], ["Al", 10.29, 8.27, 2.08], ["Al", 10.25, 10.27, 0.07], ["Al", 8.16, 10.31, 6.14], ["Al", 10.3, 16.5, -6.17], ["Al", 10.29, 10.33, 4.15], ["Al", 8.21, 14.34, -6.18], ["Al", 10.29, 12.28, -6.2], ["Al", 10.25, 14.41, -8.2], ["Al", 8.23, 14.37, -2.07], ["Al", 10.27, 12.27, -2.02], ["Al", 10.26, 14.37, -4.16], ["Al", 8.19, 14.41, 2.0], ["Al", 10.28, 12.36, 2.06], ["Al", 10.28, 14.37, 0.0], ["Al", 8.15, 2.07, -2.06], ["Al", 10.27, 12.32, 6.16], ["Al", 10.28, 14.39, 4.17], ["Al", 8.2, 18.46, -2.08], ["Al", 10.29, 16.44, -2.05], ["Al", 10.28, 18.48, -4.17], ["Al", 8.21, 6.14, -6.17], ["Al", 10.29, 16.4, 2.04], ["Al", 10.29, 6.11, -8.27], ["Al", 12.42, 10.26, -10.29], ["Al", 14.4, 8.2, -10.17], ["Al", 14.42, 2.07, -0.01], ["Al", 12.34, 6.22, -2.08], ["Al", 14.46, 4.21, -2.13], ["Al", 14.42, 6.19, -4.19], ["Al", 12.37, 6.19, 2.11], ["Al", 14.47, 4.21, 2.09], ["Al", 14.46, 6.2, -0.06], ["Al", 12.29, 10.31, -6.26], ["Al", 14.4, 8.22, -6.22], ["Al", 14.39, 10.27, -8.18], ["Al", 12.31, 10.27, -2.05], ["Al", 14.35, 8.24, -2.16], ["Al", 14.41, 10.27, -4.16], ["Al", 12.4, 10.29, 2.07], ["Al", 14.45, 8.16, 2.08], ["Al", 14.41, 10.31, -0.02], ["Al", 12.39, 10.2, 6.14], ["Al", 14.38, 16.39, -6.13], ["Al", 14.43, 10.26, 4.14], ["Al", 12.28, 14.38, -6.17], ["Al", 14.37, 12.31, -6.15], ["Al", 14.38, 14.39, -8.16], ["Al", 12.31, 14.32, -2.04], ["Al", 14.4, 12.28, -2.05], ["Al", 14.37, 14.34, -4.09], ["Al", 12.38, 14.39, 2.05], ["Al", 14.42, 12.31, 2.04], ["Al", 14.41, 14.35, -0.01], ["Al", 12.41, 2.09, -2.03], ["Al", 14.47, 12.29, 6.12], ["Al", 14.45, 14.41, 4.08], ["Al", 12.36, 18.4, -2.03], ["Al", 14.4, 16.38, -2.05], ["Al", 14.42, 18.38, -4.1], ["Al", 12.29, 6.09, -6.23], ["Al", 14.4, 16.43, 2.02], ["Al", 14.39, 6.14, -8.19], ["Sc", 16.31, 8.23, -12.29], ["Sc", 0.03, 4.13, -4.16], ["Sc", 0.01, 4.1, -0.1], ["Sc", 0.04, 8.24, -8.2], ["Sc", 0.13, 8.23, -4.16], ["Sc", 16.43, 8.23, -0.15], ["Sc", 0.02, 8.17, 4.21], ["Sc", 0.03, 12.36, -8.1], ["Sc", 0.01, 12.31, -4.11], ["Sc", 0.02, 12.31, -0.01], ["Sc", 0.03, 12.3, 4.1], ["Sc", 0.02, 16.42, -4.09], ["Sc", 0.01, 16.4, -0.02], ["Sc", 4.2, 20.53, -4.13], ["Sc", 4.1, 4.11, -4.14], ["Sc", 4.07, 4.09, -0.01], ["Sc", 4.12, 8.2, -8.25], ["Sc", 4.13, 8.21, -4.12], ["Sc", 4.09, 8.22, 0.0], ["Sc", 4.1, 8.2, 4.09], ["Sc", 4.11, 12.34, -8.21], ["Sc", 4.14, 12.34, -4.1], ["Sc", 4.1, 12.33, -0.01], ["Sc", 4.09, 12.32, 4.1], ["Sc", 4.12, 16.43, -4.1], ["Sc", 4.1, 16.41, -0.01], ["Sc", 8.11, 0.01, 0.0], ["Sc", 8.2, 4.11, -4.1], ["Sc", 8.1, 4.11, 0.02], ["Sc", 8.21, 8.21, -8.36], ["Sc", 8.24, 8.21, -4.01], ["Sc", 8.21, 8.2, 0.03], ["Sc", 8.21, 8.33, 4.1], ["Sc", 8.21, 12.21, -8.22], ["Sc", 8.21, 12.19, -4.13], ["Sc", 8.21, 12.34, 0.0], ["Sc", 8.11, 12.34, 4.07], ["Sc", 8.23, 16.52, -4.15], ["Sc", 8.22, 16.43, -0.03], ["Sc", 12.49, 20.41, -4.12], ["Sc", 12.34, 4.14, -4.09], ["Sc", 12.46, 4.26, -0.01], ["Sc", 12.3, 8.2, -8.24], ["Sc", 12.2, 8.21, -4.25], ["Sc", 12.37, 8.2, 0.11], ["Sc", 12.34, 8.23, 4.09], ["Sc", 12.34, 12.34, -8.27], ["Sc", 12.31, 12.29, -4.11], ["Sc", 12.34, 12.3, 0.02], ["Sc", 12.45, 12.35, 4.13], ["Sc", 12.31, 16.4, -4.09], ["Sc", 12.34, 16.38, -0.01]]}, "run_times": ["relaxations with the learned potential PET-MAD, and not DFT, 5 runs (57 to 220 atoms): 34 to 2,241 s each on 4 vCPUs (AMD EPYC).", "PBEsol relaxation, in VASP, 4 runs (208 to 220 atoms): 497 to 3,191 s each on 32 vCPUs (AMD EPYC, Intel Xeon).", "r²SCAN single point with optical matrix elements, in VASP, 6 runs (208 to 220 atoms): 1,599 to 3,511 s each on 32 vCPUs (AMD EPYC).", "PBEsol single point with optical matrix elements, in VASP, 6 runs (208 to 220 atoms): 833 to 2,776 s each on 32 vCPUs (AMD EPYC).", "LDA single point with optical matrix elements, in VASP, 6 runs (208 to 220 atoms): 1,264 to 4,124 s each on 32 vCPUs (AMD EPYC, Intel Xeon)."]}